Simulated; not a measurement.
{"film": "Mo5Si3", "face": "Mo₅Si₃(110)", "precursor": "Mo(PF3)6", "co_reactants": ["SiH2Cl2"], "about": "A calculated cycle of thermal atomic layer deposition (ALD), in growth on one face of the film itself, so it says nothing of nucleation on another material. Its values are calculated, and use a measurement only where they say so. The precursor and the process may never have been tried, and volatility wasn't calculated. * marks an adsorbed species, (g) a gas and (s) a solid. Formulas show which atoms are joined, and no multiple bonds.", "caveat": "In rev-vdW-DF2's tests of this slab with Cl, CO and an adatom, a finer k-mesh than the energies' moved an energy of adsorption by up to 0.01 eV (0.7%), a wider cell (where the site was the same) by 0.010 eV (0.5%), and more held layers by 0.11 eV (5.8%), where the percentages are of those energies' mean size.", "conditions": "Mo(PF3)6 at 10 Pa for 2 s, then SiH2Cl2 at 100 Pa for 10 s, each followed by 5 s in vacuum.", "method": {"slab": "The slab was cut from the crystal at rev-vdW-DF2's lattice (a = 9.661, c = 4.905 Å), and is 6.8 Å thick, with its lowest 39% of atoms held and Si outermost. In rev-vdW-DF2 it had the lowest surface energy of 18 endings of 3 low-index faces that aren't polar, each in its smallest cell, at chemical potentials midway between those of the film's equilibria with its two neighbouring solids.", "dft": "Plane-wave PAW DFT in our DFT code. Each adsorbed fragment and each step was calculated alone on a slab about 11 to 14 Å wide. Learned potentials proposed poses and paths, and rev-vdW-DF2 gave the structures and the adsorbates' harmonic vibrations. r²SCAN+rVV10, optB88-vdW and RPBE are single points on those. optB88-vdW is close kin to rev-vdW-DF2, so their agreement shows little. RPBE has no dispersion, and can leave a molecule unbound on those structures, which acts as a false barrier to its landing, so its kinetics means little for bulky precursors.", "network": "The steps were listed by rule: the loss of each ligand, the scissions of small fragments, chosen transfers of H and of ligands, and the ways to volatile products. A step outside that list may be faster. A metal complex or silane that any of our cycles doses is taken only in the pose in which it lands, even where a step makes it on the face. Some have a form that is lower by 0.2 to about 2 eV, so such a step can be far too slow.", "rates": "Harmonic transition-state theory, on the adsorbates' own modes less a saddle's lowest, with those under 50 cm⁻¹ raised to that, and ideal gases with their full entropy. There's no tunnelling, and equivalent paths count once. Diffusion and a molecule's landing in its adsorbed state are assumed to have no barrier. An atom joins or leaves a solid, with no barrier, as a bare adatom. On a flat face a lone one usually lies well above the solid, so the last ligand may leave more easily at a real step or island. A metal atom can also do so with one of the face's O, as at a kink, and in a further run with one halogen. Either can give etching, which may or may not be real. Where DFT's layers of a compound film's own elements, or of Al or Zn, gather into islands, atoms also pass straight between those and the solids, which can speed etching as well as growth, though a step's values are a lone adatom's. Other atoms first have to leave theirs.", "simulation": "Our own mean-field rate equations, with 15 sites a nm² and nothing fitted to measurements, ran from the clean face for up to 100 cycles. Residues can go on building up for thousands, so even a growth that isn't marked as still changing may later fall, or stop. By-products never return, one with a metal, Si or B but no C or H leaves no faster than its vapour pressure in that functional allows (where it isn't also a reactant, and the calculated solids and 100 Pa of O2 can make it up; RPBE's is often many powers of ten above the others', and can give false etching), and the face keeps its structure. In a cycle, residues stay on top and block the face, and a solid that their chemical potentials favour is only noted. The precursor was also run by itself, on the steps that all its cycles on this face share, and once more with its metal's carbides, nitrides, oxides and phosphides free to grow and one atomic layer of the film within reach. Any carbon of its own can also become graphite, with no barrier, in a third such run, and in no other. In those three its own O, and its N except on a nitride, are crowded as its other fragments are. No other solid has a surface of its own, so the model can miss the growth of an oxide that ends a real window. The cycles ended sooner only where they repeated exactly, or were very slow to integrate. Any others are marked as still changing if their deposit varied by over 5% plus 0.005 atoms a nm² in the last 30, unless they swing. A swing's mean can depend on the time steps. The metal and each calculated compound of the film's two elements can grow, with no barrier to nucleation or to mixing, though a bare metal atom reaches a compound only through its pure solid, and one atomic layer of the earlier film can react in each cycle, or in the whole of a reactant's run by itself. Many windows rest on that depth. Si or B that nothing takes up stays adsorbed, so its dose limits itself by assumption. Bare foreign adatoms that are under 1e-20 a site name no solid, unless the face also holds islands of them, or bare carbon chains.", "crowding": "A fragment's binding weakens as in DFT's layers of it, or of one with the same two or more atoms other than H, and steeply beyond the densest, which a small cell can make too sharp for a large ligand. Any other, and NH3, is raised by the layer's spreading pressure times its van der Waals footprint, and if it's volatile by at most its binding. Any attraction in DFT's layers is left out, unless single atoms gather into islands. A gas with a calculated vapour pressure counts as volatile above 1e-4 Pa, a sharp switch that can itself start or stop the growth. Only this cycle's own layers lend their curves, so another cycle on this face may crowd the same fragment differently. A molecule that may lie on top of the layer takes almost no room, so one that evaporates slowly can pile up past a layer. A metal complex's saddle is raised as its reactants are, and any other by the mean of its two sides. There are no hydrogen bonds between unlike species, so NH3 and H2O are hindered too much. In 5678 of our rev-vdW-DF2 calculations of a fragment or a saddle in a layer of another, made after this rule was chosen, the mean rise was 0.52 eV, and 0.80 eV by this rule, whose mean error was 0.50 eV (77% of the rises' mean size). 40% of those layers were of O, CO, Cl or F, and 75% on pure metals. A full layer can jam, since a step's products need their whole size in it, which can give a false lack of growth. Growth can be very sensitive to those sizes: making one residue 7% smaller cut one cycle's a hundredfold, and giving fragments that differ only in H their own sizes, in place of one, moved some onsets by over 200 K, in several functionals alike. The model also assumes that H crowds only H, that bare metal atoms crowd only each other, that a co-reactant's own O, N, halogen, Si, B, Al or Zn species crowd only each other (but for O beside a halide or oxide precursor), and that all the rest crowd each other. In DFT's layers those groups do crowd each other. The assumption stands in for a real layer's defects and for reactions on top of it, so the groups' amounts can add up to more than a real face holds. One further run has a single group."}, "checks_against_measurements": ["This model missed our pass mark against published processes (70% of each outcome right, and temperatures within 50 K, better than guessing their median and 75% in order). So did an earlier version, whose cases guided its changes. It ran at its own doses, on flat faces, and is fitted to no case, but wasn't built blind to any. Growth counted, self-limited or not, at any temperature that the paper tried, unless one foreign solid stayed favoured. The figures are rev-vdW-DF2's. Its new cases are too few for a pass. Of 6 processes that grew the metal, it grew it in 3, but all of those are just old cases with one more dose. In 6 that grew an oxide or a nitride, it grew no metal, but nothing else either. For 7 precursors, its temperatures of decomposition were a mean 219 K from the published ones (42% of the absolute temperature; +162 K with its sign), or 120 K (23%; +40 K) if their carbon can become graphite, against 85 K for guessing their median. Many of the published ones are only upper bounds, and one is disputed. On the old cases, which are no test of the changes, it grew the metal in 19 of the 24 that did (RPBE in 4, and rev-vdW-DF2 in 2 if every adsorbate crowds every other), and wrongly in 3 of the 11 that didn't. It was off by 78 K (16%; +58 K) in 18 lowest reported temperatures of growth, against 47 K for guessing, and by 267 K (50%; +255 K) in 8 of decomposition, or 126 K (24%; +37 K) with graphite, against 86 K. Temperatures outside 50 to 650 °C count as those ends, and without graphite 9 of the 15 precursors didn't decompose below 650 °C. Most of the processes that grew the metal burn the ligands of Ru, Rh or Ir, and none confirms the model's growth from a chloride, or of a silicide or an aluminide.", "The model also missed our pass mark on published processes for Co, Cu, Ni, Pt, W and four nitrides, with no silicide or aluminide among them. They were listed beforehand, but the model was then changed after runs on closely related cycles, and a few weren't calculated. In rev-vdW-DF2 it grew the metal in 13 of 15 that did (7 if every adsorbate crowds every other, and 4 in RPBE), though two of those were only a Cu precursor's own decomposition. The count stayed at 13 until more of nitrogen's steps were added, which made it 14, but that came after these results had been seen, so the gain is no test. It grew the metal in just 2 of 12 more that had been set aside as poorer tests. It grew a conducting nitride in 2 of 10 that did, and only from 450 °C. Of 28 that gave an oxide, another nitride or nothing, it wrongly grew the conductor in 11 (4 with that crowding), and nothing in 14. With O₂ or O₃ as the only co-reactant, all 12 processes of Co, Cu, Ni and W really gave oxides, but it gave the metal in 7. It was off by a mean 122 K (23% of the absolute temperature; +89 K with its sign) in 11 lowest reported temperatures of growth, most of all on the nitrides, against 79 K for guessing their median. In 11 temperatures of decomposition, many only bounds and none on Cu or Ni, it was off by 264 K (51%; +264 K), or 135 K (26%; +84 K) with graphite, against 66 K. Those figures count as 650 °C the 2 that didn't grow below that, and the 7 that didn't decompose (1 with graphite).", "Against the tabulated enthalpies of 26 whole reactions of 12 precursors (halides, carbonyls and RuO₄), for each molecule of precursor, the mean absolute error was 1.57 eV (47% of the mean size) in rev-vdW-DF2, 1.59 (47%) in r²SCAN+rVV10, 1.94 (57%) in optB88-vdW and 1.76 (52%) in RPBE. Every one was too far uphill in every method, so the methods' spread doesn't show this error. VASP repeated three of them in all but RPBE, and was a further 0.05 to 0.36 eV uphill (2% to 13% of the error). In rev-vdW-DF2, 93 differences between them of over 0.3 eV (5.1 on average) were 15% off, and 95% had the right sign. So rev-vdW-DF2 missed our pass mark (0.5 eV and 15%). For 3 that burn two precursors' ligands, the mean absolute error was 5.53 eV (8.9% of the mean size) in rev-vdW-DF2, 4.46 (7.1%) in r²SCAN+rVV10, 5.67 (9.1%) in optB88-vdW and 4.88 (7.8%) in RPBE. So rev-vdW-DF2 missed our pass mark (the same).", "Against 15 barriers of small molecules on Ru, Rh, Ir and NiAl, derived from measurements (three are those of functionals that match molecular beams, one of them RPBE), the mean absolute error was 0.41 eV (46% of the mean size) in rev-vdW-DF2, 0.50 (55%) in r²SCAN+rVV10, 0.35 (39%) in optB88-vdW and 0.16 (18%) in RPBE. On average rev-vdW-DF2 put the 7 from the gas 0.56 eV (77%) too low, the 5 splittings on the surface 0.29 eV (31%) too low and the 3 recombinations 0.28 eV (22%) too high. In rev-vdW-DF2, 29 differences between them of over 0.2 eV (0.87 on average) were 58% off, and 86% had the right sign. So rev-vdW-DF2 missed our pass mark (0.2 eV and 25%, with differences under 50% off and 85% right in sign). RPBE met it. Trends between faces are barely tested. No measured case had a halogen, a precursor or a large ligand, or was on Mo or a silicide.", "Against 9 binding energies of H, O and small molecules on Ru, Rh and Ir, derived from measurements, the mean absolute error was 0.33 eV (29% of the mean size) in rev-vdW-DF2, 0.49 (43%) in r²SCAN+rVV10, 0.33 (29%) in optB88-vdW and 0.29 (25%) in RPBE. In rev-vdW-DF2, all of them were too strong. RPBE's error is mostly that of NH₃ and two alkanes, which it binds too weakly or not at all. In rev-vdW-DF2, 7 differences between them of over 0.2 eV (0.61 on average) were 25% off, and 100% had the right sign. So rev-vdW-DF2 missed our pass mark (0.2 eV and 25%, with differences under 50% off and 85% right in sign). Trends between faces are barely tested. No measured case had a halogen, a precursor or a large ligand, or was on Mo or a compound."], "this_network": {"fragments": 63, "steps": {"with a saddle": 71, "with no saddle on their lowest proposed path": 2, "with an estimated top": 1, "dropped, since a fragment of theirs falls apart by itself": 2, "left out for want of a value": 1}, "layers": 11, "left_out": ["Mo(PF3)3* → Mo(PF3)2* + PF3*"]}, "how_steps_are_given": "Each functional's list is the reaction energy and the barrier (electronic, in eV), and log10 of the rate constant per second at 200, 300 and 400 °C. All are for the bare face, and count from reactants that lie apart, so crowding changes them. A rate is the constant times each reactant's coverage, and a landing's is for one site at its dose's pressure. The bonds and the prefactor are rev-vdW-DF2's, and the prefactor goes with the electronic barrier at 300 °C. The lists of fastest steps rank only scissions, chosen transfers and desorption, and not additions or most other reverse steps, which may be faster.", "cycle": {"no_result": "The steps that have a value don't close into a cycle that gives only the film and gases."}, "competing_reactions": {"fastest_steps_of_each_reactant_and_ligand": {"Mo(PF3)6*": [{"step": "Mo(PF3)6* → Mo(PF3)6(g)", "rev-vdW-DF2": [0.48, 0.48, 13.0, 13.1, 13.1], "r²SCAN+rVV10": [0.59, 0.59, 12.0, 12.9, 13.1], "optB88-vdW": [0.69, 0.69, 11.0, 12.0, 12.8], "RPBE": [-0.26, 0.0, 13.0, 13.1, 13.1], "log10_prefactor": 17.3}, {"step": "Mo(PF3)6* → Mo(PF3)5* + PF3*", "rev-vdW-DF2": [-0.85, 1.34, -0.8, 1.7, 3.4], "r²SCAN+rVV10": [-1.07, 1.42, -1.6, 1.0, 2.9], "optB88-vdW": [-0.8, 1.23, 0.4, 2.7, 4.3], "RPBE": [0.47, 1.61, -3.6, -0.6, 1.4], "bonds_at_the_saddle": "Mo–P 3.77 Å", "log10_prefactor": 13.5}], "SiH2Cl2*": [{"step": "SiH2Cl2* → SiHCl2* + H*", "rev-vdW-DF2": [-0.76, 0.0, 12.4, 12.4, 12.4], "r²SCAN+rVV10": [-0.76, 0.01, 12.4, 12.4, 12.4], "optB88-vdW": [-0.81, 0.0, 12.4, 12.4, 12.4], "RPBE": [-0.77, 0.0, 12.5, 12.4, 12.4], "bonds_at_the_saddle": "Si–H 1.81 Å", "log10_prefactor": 12.4}, {"step": "SiH2Cl2* → SiH2Cl2(g)", "rev-vdW-DF2": [1.37, 1.37, 2.3, 4.8, 6.5], "r²SCAN+rVV10": [1.5, 1.5, 1.0, 3.7, 5.6], "optB88-vdW": [1.27, 1.27, 3.4, 5.7, 7.2], "RPBE": [0.47, 0.47, 12.0, 12.8, 13.1], "log10_prefactor": 16.9}, {"step": "SiH2Cl2* → SiH2Cl* + Cl*", "rev-vdW-DF2": [-0.91, 1.06, 1.5, 3.4, 4.8], "r²SCAN+rVV10": [-0.88, 1.18, 0.2, 2.4, 3.9], "optB88-vdW": [-0.99, 1.09, 1.1, 3.1, 4.6], "RPBE": [-0.8, 1.19, 0.1, 2.3, 3.8], "bonds_at_the_saddle": "Cl–Si 2.88 Å", "log10_prefactor": 12.8}], "PF3*": [{"step": "PF3* → PF3(g)", "rev-vdW-DF2": [1.23, 1.23, 4.4, 6.5, 7.9], "r²SCAN+rVV10": [1.5, 1.5, 1.5, 4.1, 5.9], "optB88-vdW": [1.23, 1.23, 4.4, 6.4, 7.9], "RPBE": [0.61, 0.61, 11.0, 12.0, 12.6], "log10_prefactor": 17.3}, {"step": "PF3* → PF2* + F*", "rev-vdW-DF2": [-1.05, 0.84, 3.8, 5.3, 6.4], "r²SCAN+rVV10": [-1.02, 0.93, 2.8, 4.5, 5.7], "optB88-vdW": [-1.05, 0.88, 3.4, 5.0, 6.1], "RPBE": [-1.06, 0.87, 3.5, 5.0, 6.2], "bonds_at_the_saddle": "P–F 1.93 Å", "log10_prefactor": 12.7}]}, "by_thermodynamics": {"about": "Each reactant's most favourable overall reaction by itself or with the film, whatever its rate, among the calculated solids and this network's gases, by rev-vdW-DF2's free energy at 300 °C.", "Mo(PF3)6": {"reaction": "17/8 Mo5Si3(s) + Mo(PF3)6(g) → 15/8 Mo3Si(s) + 6 MoP(s) + 9/2 SiF4(g)", "electronic energy, and free energy at 200, 300 and 400 °C with each gas at 1 bar, in eV": {"rev-vdW-DF2": [-16.1, -18.45, -18.89, -19.32], "r²SCAN+rVV10": [-16.38, -18.72, -19.16, -19.6], "optB88-vdW": [-16.5, -18.85, -19.29, -19.72], "RPBE": [-15.41, -17.76, -18.2, -18.63]}, "agreement": "The functionals agree on the sign at 300 °C, where they differ by up to 1.09 eV, or 6% of its mean size."}, "SiH2Cl2": {"reaction": "1/14 Mo5Si3(s) + SiH2Cl2(g) → 5/14 MoSi2(s) + 1/2 SiCl4(g) + H2(g)", "electronic energy, and free energy at 200, 300 and 400 °C with each gas at 1 bar, in eV": {"rev-vdW-DF2": [-0.37, -0.54, -0.57, -0.6], "r²SCAN+rVV10": [-0.38, -0.55, -0.58, -0.61], "optB88-vdW": [-0.26, -0.43, -0.46, -0.49], "RPBE": [-0.23, -0.4, -0.43, -0.46]}, "agreement": "The functionals agree on the sign at 300 °C, where they differ by up to 0.15 eV, or 29% of its mean size."}}, "decomposition_in_the_gas": {"method": "Single points in Gaussian bases in our DFT code, on PBE0-D3(BJ) structures, for the single steps that a search with the learned potential OrbMol-v2 found likeliest. Saddles have transition-state theory's rates, and bonds that break without one a ceiling, from rejoining at every collision. The rates are for 10 Pa of the vapour in 100 Pa of N2, and are forward ones alone, so less is lost where the products rejoin. Surfaces, chains and routes of several steps aren't counted, and can be far faster. Against 5 measured rates of silanes' and aluminium alkyls' eliminations at high pressure, the rates were off by a mean factor of 18.1 in ωB97M-V, 19.8 in PBE0-D3(BJ) and 86.0 in r²SCAN-D4. As free-energy barriers, in ωB97M-V, 8 differences between them of over 0.2 eV (0.68 on average) were 29% off, and 100% had the right sign. So ωB97M-V missed our pass mark (tenfold, with differences under 50% off and 85% right in sign). No transition metal's rate was checked, nor the slowing at low pressure. These rates aren't in the simulation.", "Mo(PF3)6": {"fastest_at_400_°C": "Mo(PF3)6 → Mo(PF3)5 + PF3", "log10 of a ceiling on the calculated channels' forward rate per second at 200, 300 and 400 °C": {"ωB97M-V": [0.9, 4.5, 6.5], "PBE0-D3(BJ)": [0.1, 3.7, 6.2], "r²SCAN-D4": [0.7, 4.3, 6.5], "ωB97M(2)": [-0.1, 3.6, 6.1]}}, "SiH2Cl2": {"fastest_at_400_°C": "SiH2Cl2 → SiHCl + HCl", "log10 of the calculated channels' forward rate per second at 200, 300 and 400 °C": {"ωB97M-V": [-18.9, -13.3, -9.4], "PBE0-D3(BJ)": [-17.4, -12.1, -8.4], "r²SCAN-D4": [-18.2, -12.7, -8.9], "ωB97M(2)": [-19.7, -14.0, -10.0], "CCSD(T)": [-19.3, -13.6, -9.7]}}}}, "simulated_growth": {"no_result": "Whether it grows is unknown, since a step or a species that a cycle may need has no value."}}